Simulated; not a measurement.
{"formula": "Ni", "space_group": "Fm-3m", "property": "barrier to an atom's migration", "of": {"atom": "Ni", "mechanism": "interstitial", "path": "the easiest"}, "method": {"name": "r²SCAN in a supercell, on paths from nudged elastic bands in the learned potential PET-OMat", "program": "The DFT code, with UPET 0.3.1 and ASE 3.30 for the paths", "known_error": "For self-interstitials in our tests, plain r²SCAN was within 0.06 eV of the measured barrier in four pure metals, and 0.8 eV above it in platinum."}, "notes": ["The barrier is the least energy, above the lowest form of one isolated interstitial, at which the hops that were found join into an endless path. The energy to make the interstitial, its binding to other defects, and zero-point motion are left out.", "The supercell has 64 atoms and repeats every 9.8 Å, with the crystal's lattice held. The interstitial is neutral, since the crystal is a metal.", "The search follows a limited number of forms and hops, and can miss a lower path.", "Fixed settings of the search for hops, unless a run says otherwise: BFGS relaxes the defect's forms to 0.015 eV/Å or for 150 steps, whichever comes first. A band starts with 5 to 9 images between its ends, and has springs of 1 eV/Å² and the improved tangent. FIRE moves it to 0.3 eV/Å or for 25 steps, and then, with its top image climbing and looser limits for the others, to 0.04 eV/Å or for 80 steps. A band that passes a resting place is split there. A top image that hasn't settled is then moved on its own, by BFGS. A hop is given up if its ends relax to other places, if over 0.12 eV/Å is left on its top image, or if an atom jumps over 2.2 Å between images. In a larger cell BFGS relaxes each form and saddle to 0.01 eV/Å or for 110 steps, with a saddle kept from moving along its band. Any band still running 120 minutes into the search is stopped, and so is any relaxation at 180 minutes.", "Fixed settings of DFT's correction of a hop: it takes up to 10 quasi-Newton steps, which start from the potential's force constants and move no atom over 0.2 Å. They end once the next is predicted to change the energy by under 0.02 eV, or 0.06 after the last that is allowed, and that change is added. A saddle whose first forces reach 0.15 eV/Å (rms) is also tested by a step off it.", "The remaining notes are on the crystal's structure and ground state.", "r²SCAN can give a metal moments that are too large, or that the real one lacks, and can choose the wrong order."], "caution": "Some of these results are doubtful; see the notes after them.", "values": {"barrier_eV": 0.12, "path_crosses_the_crystal": "in all three directions", "hops_calculated_in_DFT": [{"between": "form A and form B", "length_Å": 0.99, "direction": "along ⟨100⟩", "saddle_above_the_lowest_form_eV": 0.12}], "energy_above_the_lowest_form_eV": {"form A": 0.0, "form B": 0.11}, "by_the_learned_potential_alone": {"barrier_without_size_correction_eV": 0.08, "energies_along_the_limiting_hop_without_size_correction_eV": [0.0, 0.02, 0.05, 0.07, 0.08, 0.08, 0.08]}}, "structure": {"cell": {"a": 3.478}, "sites": [["Ni", "4a", 0, 0, 0]], "relaxed_in": "r²SCAN", "starting_structure": "a measured one from the Crystallography Open Database"}, "measured": ["The measured activation energy for migration of its Ni atoms is 1.1 eV, for migration of a single vacancy, by positron annihilation and tracer self-diffusion (Smedskjaer et al., 1982).", "An activation energy can include the energy of making or freeing the defect that moves, and is a mean over the paths that are taken."], "ground_state": {"method": "r²SCAN", "program": "dft", "energy_above_hull_meV_per_atom": 0, "magnetic_order": "ferromagnetic"}, "notes_on_the_results": {"notes": ["The potential's own values and the hops' lengths come from structures that the learned potential PET-OMat relaxed and DFT didn't. The potential was trained on PBE.", "As the potential relaxes it in this supercell, without DFT, the interstitial can rest in several forms. Form A is a pair of Ni atoms 1.99 Å apart, in place of one on a site of Ni. Form B, which is 0.08 eV higher, is at (0.01, 0.01, 0.49), with 6 Ni at 2.06 to 2.15 Å.", "For the lowest interstitial, the limiting saddle and the other form, DFT's energy is that of a structure which the potential relaxed and DFT didn't, since DFT's forces on it were already small. As the potential relaxes it, form B has equivalent places 0.4 Å apart, which the search counts as one. No saddle was sought for the step between them, so if the path needs that step, the barrier may be higher.", "The barrier isn't corrected for the strain between the defect and its periodic copies, which is often worth 0.1 eV. The potential's correction, from a cell of 256 atoms (13.9 Å), wasn't applied, since it would cancel over half of the barrier: it is −0.06 eV, on structures that the potential relaxed and DFT didn't.", "In the potential the limiting hop only rises, with no saddle, so its top is the interstitial at its upper end.", "The supercell's net moment is 47.7 μB with the interstitial at rest, and 47.5 at the saddle, where the moving Ni has 0.8. Each was started from one pattern of spins, and other states of the spins or orbitals, which weren't searched, could shift the barrier.", "On the potential's interstitial and saddle, r²SCAN found forces of 0.08 eV/Å (rms), so small that the energy to be gained by relaxing was only estimated.", "For such a defect a potential can be much farther from DFT than for a simple ion in a salt. To the potential this lattice is squeezed, with a mean pressure of 5.1 GPa, which can shift its own values. PET-OMat takes no spins as input, and learned mostly from parallel ones.", "In the supercell the potential has 0.08 eV for the saddle that limits its own easiest path, and on the same structures, with no atom moved, a second potential, MACE-MPA-0, has 0.32 eV.", "The remaining notes are on the crystal's structure and ground state.", "Only estimates put some other structures of this formula higher, so one may still be lower. They rest partly on a stored DFT result in the DFT code's r²SCAN, and partly on a structure that a learned potential relaxed, and DFT didn't."]}, "run_times": {"this_property": ["The learned potential PET-OMat, relaxations and nudged elastic bands for an interstitial's hops (65 atoms, at least 1 path, minima and saddles relaxed again with 257 atoms): 96 s on 16 vCPUs (AMD EPYC).", "The learned potential PET-OMat, finite-difference Hessian to precondition DFT's steps, 3 runs (65 atoms): 35 to 37 s each on 4 vCPUs (AMD EPYC), summing to 1.8 min.", "r²SCAN single point, 2 runs (65 atoms, 5×5×5 k-mesh, spin-polarised): 28 min to 2.0 h each on 16 vCPUs (Intel Xeon).", "r²SCAN single point (65 atoms, 5×5×5 k-mesh, spin-polarised): 82 min on 32 vCPUs (AMD EPYC).", "Together these used 84 vCPU-hours."]}}